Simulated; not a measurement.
{"formula": "Cs2CoVS4", "space_group": "Fddd", "property": "altermagnetism and spin splitting", "method": {"name": "r²SCAN+rVV10", "program": "dft", "known_error": "Its classing of a given order agreed with a second analysis for all 137 antiferromagnets in our tests, so it is as sure as the calculated order and structure."}, "notes": ["These values belong to the calculated collinear order, which may well not be the real one, and another order would have others.", "The remaining notes are on the crystal's structure and ground state.", "r²SCAN's large moments can open a gap in a chalcogenide or pnictide of Fe, Co or Ni that is really a metal, as FeSe is, though a real gap may also be over twice as wide.", "r²SCAN+rVV10 can choose the wrong magnetic order, or give one to a crystal that really has none."], "caution": "The crystal's structure or ground state is in some doubt; see the notes after the results.", "values": {"is_altermagnet": false, "largest_spin_moment_within_a_sphere_μB": 1.93}, "structure": {"origin_choice": 2, "cell": {"a": 5.448, "b": 13.757, "c": 24.36}, "sites": [["Cs", "16g", 0.125, 0.125, 0.4485], ["Co", "8a", 0.125, 0.125, 0.125], ["V", "8b", 0.125, 0.125, 0.625], ["S", "32h", 0.1183, 0.2855, 0.9253]], "relaxed_in": "r²SCAN+rVV10", "starting_structure": "a calculated one from the Alexandria database"}, "ground_state": {"method": "r²SCAN+rVV10", "program": "dft", "energy_above_hull_meV_per_atom": 0, "magnetic_order": "antiferromagnetic", "kind_of_order_is_decided_in_this_method": false}, "notes_on_the_results": {"notes": ["In the calculated order, spins are parallel out to 5.45 Å, and opposed in half of the Co–Co pairs at 7.13 Å and in all at 7.40 Å. The real crystal's pattern can be another.", "It isn't an altermagnet, since a translation takes one spin's atoms to the other's, which makes the two spins' bands the same at every k-point. None of the orders that were searched is one.", "The remaining notes are on the crystal's structure and ground state.", "The magnetic order is undecided, since the lowest states are too close to rank with confidence.", "The gap depends on the order: in r²SCAN+rVV10 and on the same k-points, another state, with a net moment of 2.0 μB per formula unit, has a gap that is 0.09 eV narrower."]}}